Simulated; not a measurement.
{"formula": "Ca2ZrTiSi2O10", "space_group": "P-1", "property": "relaxed structure and formation energy", "method": {"name": "r²SCAN", "program": "dft", "known_error": "On oxides and halides in our tests, it missed measured formation enthalpies by 0.07 eV per atom and volumes by 1% on average. Its competing phases and elements may have used one too. Put on one zero, their energies agreed within 0.13 meV per atom in nine of ten, but about one magnetic run in fifty ended in another state."}, "notes": ["The hull is built from a list of measured and predicted phases of these elements, in the same method. Most of those were relaxed by a learned potential and then loosely by DFT, which in a few left the potential's cell as it was.", "In our tests the cohesive energies of 22 transition metals missed by 0.4 eV per atom on average, and a compound carries its elements' errors in proportion.", "A label such as O1 counts that element's sites, in the structure's order.", "Our list of phases has no other structure of this formula, so none was compared.", "In a wide-gap oxide of Ti, V, Nb, Ta, Mo or W, the gap in r²SCAN is typically 0 to 15% below the measured edge of absorption, by our tests."], "values": {"formation_energy_eV_per_atom": -3.377, "energy_above_hull_meV_per_atom": 10, "cohesive_energy_eV_per_atom": 6.64, "band_gap_eV": 3.67, "gap_is_direct": false, "least_direct_gap_eV": 3.7, "density_g_per_cm3": 3.73, "volume_Å3_per_atom": 12.11, "magnetic_order": "none", "dimensions_of_bonding": 3, "is_polar": false, "nearest_neighbours_Å": {"Si–O": 1.63, "Ti–O": 1.85, "Zr–O": 2.03, "Ca–O": 2.26}, "neighbours": {"Ca": "8 O at 2.26 to 3.05 Å [1 more O at 3.52 Å]", "Zr": "6 O (2 at 2.03, 2 at 2.10 and 2 at 2.12 Å) [ZrO₆ octahedron]", "Ti": "6 O (2 at 1.85, 2 at 2.02 and 2 at 2.04 Å) [TiO₆ octahedron, uneven bonds, angles 87 to 93°]", "Si": "4 O (2 at 1.63 and 2 at 1.65 Å) [SiO₄ tetrahedron, angles 104 to 115°]", "O1": "1 Ti at 1.85 Å, 1 Zr at 2.03 Å and 1 Ca at 2.26 Å", "O2": "1 Si at 1.65 Å, 1 Ti at 2.04 Å (Si–O–Ti 126°) and 2 Ca at 2.43 and 2.50 Å", "O3": "1 Si at 1.63 Å, 1 Zr at 2.10 Å (Si–O–Zr 143°) and 1 Ca at 2.40 Å", "O4": "1 Si at 1.63 Å, 1 Zr at 2.12 Å (Si–O–Zr 129°) and 2 Ca at 2.44 and 3.05 Å", "O5": "1 Si at 1.65 Å, 1 Ti at 2.02 Å (Si–O–Ti 136°) and 2 Ca at 2.47 and 2.78 Å"}, "shortest_distances_of_other_pairs_Å": {"Ca–Si": 3.08, "Ti–Si": 3.29, "Ca–Ti": 3.32, "Zr–Si": 3.39, "Ca–Zr": 3.44, "Zr–Ti": 3.63, "Ca–Ca": 3.78, "Si–Si": 3.96}, "lowest_mixture_of_other_formulas": [{"formula": "CaTiSiO5", "space_group": "P2_1/c", "share_of_atoms": 0.5, "formation_energy_eV_per_atom": -3.323, "structure_is_from": "the Materials Project"}, {"formula": "CaSiO3", "space_group": "P-1", "share_of_atoms": 0.312, "formation_energy_eV_per_atom": -3.277, "structure_is_from": "the Materials Project"}, {"formula": "ZrO2", "space_group": "P2_1/c", "share_of_atoms": 0.188, "formation_energy_eV_per_atom": -3.742, "structure_is_from": "the Materials Project"}], "energy_above_that_mixture_meV_per_atom": 10}, "structure": {"cell": {"a": 5.415, "b": 5.583, "c": 7.252, "alpha": 104.26, "beta": 102.65, "gamma": 106.41}, "sites": [["Ca", "2i", 0.3373, 0.6684, 0.7041], ["Zr", "1a", 0, 0, 0], ["Ti", "1b", 0, 0, 0.5], ["Si", "2i", 0.323, 0.6858, 0.2556], ["O", "2i", 0.0876, 0.9294, 0.7379], ["O", "2i", 0.0943, 0.6815, 0.3733], ["O", "2i", 0.2724, 0.3915, 0.1113], ["O", "2i", 0.323, 0.8888, 0.1289], ["O", "2i", 0.3894, 0.2396, 0.5691]], "relaxed_in": "r²SCAN", "before_relaxation": {"source": "a calculated one from the Materials Project", "space_group": "P-1", "cell": {"a": 5.554, "b": 5.622, "c": 7.312, "alpha": 104.1, "beta": 103.89, "gamma": 105.79}, "sites": [["Ca", "2i", 0.3229, 0.6594, 0.7389], ["Zr", "1a", 0, 0, 0], ["Ti", "1b", 0, 0, 0.5], ["Si", "2i", 0.3289, 0.6884, 0.2548], ["O", "2i", 0.0778, 0.9202, 0.7367], ["O", "2i", 0.1132, 0.6914, 0.3769], ["O", "2i", 0.2639, 0.3939, 0.0996], ["O", "2i", 0.329, 0.8922, 0.1256], ["O", "2i", 0.3753, 0.2485, 0.5859]]}}, "notes_on_the_results": {"notes": ["DFT reaches this structure both by itself and after a learned potential has taken the relaxation's first steps. No distortion of lower symmetry was looked for, except any that an order of spins or orbitals brings, so the crystal may be unstable against one.", "Through its 8 O, Ca shares edges with 3 Ca, 2 Zr, 2 Ti and 2 Si, and corners with 1 Ti and 3 Si. Through its 6 O, Zr shares edges with 4 Ca, and corners with 2 Ti and 4 Si. Through its 6 O, Ti shares edges with 4 Ca, and corners with 2 Ca, 2 Zr and 4 Si. Through its 4 O, Si shares edges with 2 Ca, and corners with 3 Ca, 2 Zr and 2 Ti.", "The formation energy is relative to fcc Ca, ω-Zr (lower in r²SCAN than its usual form), ω-Ti (lower in r²SCAN than its usual form), diamond Si and O₂ molecules.", "No moments survive from a start with parallel spins.", "The band gap is indirect, from the zone-boundary point k = (0, 0.5, −0.5) to the zone-boundary point k = (0, 0.5, 0). The least direct gap lies at the zone-boundary point k = (0, 0.5, −0.5). Here k is in the reciprocal axes of the conventional cell."]}, "run_times": {"relaxation_and_ground_state": ["The learned potential PET-MAD, first guess at the structure, which DFT may not use (16 atoms): 15 s on 4 vCPUs (Intel Xeon).", "r²SCAN single point, 3 runs (16 atoms): from 9 s (60 k-points, spin-polarised) to 15 s (245 k-points) on 16 vCPUs (AMD EPYC), summing to 33 s.", "r²SCAN relaxation, 2 runs (16 atoms, 6 steps): 10 s (36 k-points) and 13 s (60 k-points) on 16 vCPUs (AMD EPYC).", "r²SCAN single point with band energies (16 atoms, 60 k-points, bands at 196 k-points): 13 s on 16 vCPUs (AMD EPYC).", "r²SCAN single point with band energies, 2 runs (16 atoms, 60 k-points): 15 s (bands at 15 k-points) and 19 s (bands at 30 k-points) on 4 vCPUs (AMD EPYC).", "Together these used 22 vCPU-minutes."]}}